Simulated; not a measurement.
{"formula": "Mg(BF4)2", "space_group": "C2/m", "property": "band gap", "method": {"name": "HSE06, without phonons or spin–orbit coupling, but for the values that name the coupling", "program": "dft", "known_error": "In our tests on 19 halides to which it gave over 6 eV, HSE06 was 2 eV narrower than the measured gap on average."}, "notes": ["Coordinates of k are in the reciprocal axes of the conventional cell."], "values": {"band_gap_eV": 10.82, "gap_type": "indirect", "valence_top_at": "zone-boundary point k = (0, 0, 0.5)", "conduction_bottom_at": "Γ", "least_direct_gap_eV": 10.94, "least_direct_gap_at": "Γ", "band_gap_with_spin_orbit_eV": 10.82}, "structure": {"cell": {"a": 8.75, "b": 5.093, "c": 5.433, "beta": 89.83}, "sites": [["Mg", "2a", 0, 0, 0], ["B", "4i", 0.3407, 0, 0.2979], ["F", "4i", 0.2017, 0, 0.1638], ["F", "4i", 0.3171, 0, 0.543], ["F", "8j", 0.0748, 0.2758, 0.7769]], "relaxed_in": "r²SCAN+rVV10", "starting_structure": "a calculated one, made by putting other elements into a structure from the Materials Project or the Crystallography Open Database and relaxing it with the learned potential PET-OMat"}, "ground_state": {"method": "r²SCAN+rVV10", "program": "dft", "energy_above_hull_meV_per_atom": 0, "band_gap_eV": 9.23, "magnetic_order": "none"}, "notes_on_the_results": {"notes": ["Spin–orbit coupling doesn't change the gap in r²SCAN on this structure, and so is taken not to change HSE06's."]}, "run_times": {"this_property": ["HSE06 single point with band energies (11 atoms, 48 k-points, bands at 3 k-points): 29 s on 16 vCPUs (AMD EPYC).", "r²SCAN single point, 2 runs (11 atoms): 4 s (72 k-points) and 14 s (300 k-points) on 4 vCPUs.", "r²SCAN single point with band energies, 2 runs (11 atoms, 72 k-points): 5 s (bands at 36 k-points) and 12 s (bands at 141 k-points) on 4 vCPUs (AMD EPYC).", "r²SCAN+SOC single point with band energies (11 atoms, 72 k-points, with a search for the band edges): 73 s on 16 vCPUs (Intel Xeon).", "Together these used 30 vCPU-minutes.", "Of these, the runs added for a study of the band edges with spin–orbit coupling used 22 vCPU-minutes."]}}